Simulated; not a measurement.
{"formula": "Sn5Te4S", "space_group": "I4/mmm", "property": "relaxed structure and formation energy", "method": {"name": "r²SCAN+rVV10", "program": "our DFT code"}, "notes": ["A learned potential took the relaxation's first steps, and DFT finished it. No distortion of lower symmetry was looked for, except any that an order of spins or orbitals brings, so the crystal may be unstable against one.", "The values with spin–orbit coupling rest on a further run, with no atom moved. All the others leave it out. In our tests on six compounds, our DFT code and VASP differed by 0.01 eV per atom on average in the coupling's effect on the formation energy.", "The hull is built from a list of measured and predicted phases of these elements, in the same method. Most of those were relaxed by a learned potential and then loosely by DFT, which in a few left the potential's cell as it was.", "A label such as Sn1 counts that element's sites, in the structure's order.", "The formation energy is relative to grey Sn, trigonal Te and orthorhombic S₈.", "Our list of phases has no other structure of this formula, so none was compared."], "caution": "Some of these results are doubtful; see the notes after them.", "structure": {"cell": {"a": 4.416, "c": 31.101}, "sites": [["Sn", "2a", 0, 0, 0], ["Sn", "4e", 0, 0, 0.2016], ["Sn", "4e", 0, 0, 0.408], ["Te", "4e", 0, 0, 0.0995], ["Te", "4e", 0, 0, 0.3021], ["S", "2b", 0, 0, 0.5]], "relaxed_in": "r²SCAN+rVV10", "before_relaxation": {"source": "a calculated one from the Alexandria database", "space_group": "I4/mmm", "cell": {"a": 4.461, "c": 31.452}, "sites": [["Sn", "2a", 0, 0, 0], ["Sn", "4e", 0, 0, 0.2019], ["Sn", "4e", 0, 0, 0.4085], ["Te", "4e", 0, 0, 0.0995], ["Te", "4e", 0, 0, 0.3024], ["S", "2b", 0, 0, 0.5]]}}, "values": {"formation_energy_eV_per_atom": -0.275, "energy_above_hull_meV_per_atom": 56, "cohesive_energy_eV_per_atom": 3.32, "band_gap_eV": 0.0, "states_at_fermi_level_per_eV_per_atom": 0.05, "unenhanced_sommerfeld_coefficient_mJ_per_K2_per_mol_of_atoms": 0.11, "density_g_per_cm3": 6.22, "volume_Å3_per_atom": 30.32, "magnetic_order": "none", "formation_energy_with_spin_orbit_eV_per_atom": -0.262, "band_gap_with_spin_orbit_eV": 0.0, "states_at_fermi_level_with_spin_orbit_per_eV_per_atom": 0.05, "dimensions_of_bonding": 3, "is_polar": false, "nearest_neighbours_Å": {"Sn–S": 2.86, "Sn–Te": 3.09}, "neighbours": {"Sn1": "2 Te at 3.09 Å and 4 S at 3.12 Å", "Sn2": "6 Te (4 at 3.12, 1 at 3.13 and 1 at 3.17 Å) [SnTe₆ octahedron]", "Sn3": "1 S at 2.86 Å and 5 Te (4 at 3.13 and 1 at 3.29 Å) [SnSTe₅ octahedron, angles 86 to 94°]", "Te1": "6 Sn (1 at 3.09, 4 at 3.13 and 1 at 3.17 Å)", "Te2": "6 Sn (4 at 3.12, 1 at 3.13 and 1 at 3.29 Å)", "S": "6 Sn (2 at 2.86 and 4 at 3.12 Å)"}, "lowest_mixture_of_other_formulas": [{"formula": "SnTe", "space_group": "Fm-3m", "share_of_atoms": 0.8, "formation_energy_eV_per_atom": -0.283, "structure_is_from": "the Materials Project"}, {"formula": "SnS", "space_group": "Pnma", "share_of_atoms": 0.2, "formation_energy_eV_per_atom": -0.522, "structure_is_from": "the Materials Project"}], "energy_above_that_mixture_meV_per_atom": 56}, "notes_on_the_results": {"notes": ["The states at the Fermi level are averaged over about 0.1 eV. Its bands overlap so little that this average may be what gives it most of them, so they and the Sommerfeld coefficient are only rough.", "Through its 2 Te and 4 S, Sn1 shares edges with 12 Sn, and corners with 6 Sn (Sn–S/Te–Sn 180°). Through its 6 Te, Sn2 shares edges with 12 Sn, and corners with 6 Sn (Sn–Te–Sn 176 to 180°). Through its 5 Te and 1 S, Sn3 shares edges with 12 Sn, and corners with 6 Sn (Sn–S/Te–Sn 171 to 180°).", "No moments survive from a start with parallel spins.", "It has no gap, as the valence and conduction bands overlap, by at least 0.18 eV.", "With spin–orbit coupling it has no gap, as the valence and conduction bands overlap by at least 0.05 eV. Without it there is none, as they overlap by at least 0.18 eV. The two overlaps come from different k-points, so a change in them needn't all be the coupling's.", "Its bands, in r²SCAN+rVV10, touch or overlap only slightly, and that functional can close a real gap."], "on_the_method": {"known_error": "On compounds with a large volume per atom in our tests, it missed measured formation enthalpies by 0.06 eV per atom and volumes by 1.7% on average. Its competing phases and elements may have used any of our builds. Put on one zero, their energies agreed within 0.13 meV per atom in nine of ten, but about one magnetic run in fifty ended in another state."}}, "run_times": {"relaxation_and_ground_state": ["The learned potential PET-MAD, first guess at the structure, which DFT may not use (10 atoms): 10 s on 4 vCPUs (Intel Xeon).", "Our DFT code, r²SCAN+rVV10 single point, 5 runs (10 atoms): from 8 s (25 k-points, spin-polarised) to 24 s (288 k-points) on 4 vCPUs, summing to 73 s.", "Our DFT code, r²SCAN+rVV10 relaxation (10 atoms, 81 k-points, 5 steps): 8 s on 16 vCPUs (AMD EPYC).", "Our DFT code, r²SCAN+rVV10 single point with band energies, 3 runs (10 atoms, 243 k-points): from 7 s (bands at 23 k-points) to 16 s (bands at 246 k-points) on 16 vCPUs (AMD EPYC), summing to 34 s.", "Our DFT code, r²SCAN+rVV10 single point with band energies (10 atoms, 243 k-points, bands at 10 k-points): 13 s on 4 vCPUs (AMD EPYC).", "Our DFT code, r²SCAN+rVV10 single point with density of states (10 atoms, 81 k-points, 648-point k-mesh for the density of states): 18 s on 16 vCPUs (AMD EPYC).", "Our DFT code, r²SCAN+rVV10+SOC single point with density of states (10 atoms, 81 k-points, 648-point k-mesh for the density of states): 1.8 min on 16 vCPUs (AMD EPYC).", "Our DFT code, r²SCAN+rVV10+SOC single point with band energies (10 atoms, 81 k-points, bands at 12 k-points): 10 s on 16 vCPUs (AMD EPYC).", "Together these used 54 vCPU-minutes."]}}